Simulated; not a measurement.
{"formula": "BaMnFeP2", "space_group": "I-4m2", "property": "magnetic moments under pressure", "method": {"name": "r²SCAN, from cells of slightly less and more volume with the shape and atoms relaxed, at 0 K", "program": "dft", "known_error": "In our tests of r²SCAN on three strongly magnetic metals, the net moment's fall with pressure was within 12% of the measured one in two of them, but three times too small in YFe₂, and in 29 crystals whose d ln m/d ln V was 1 or more, another meta-GGA found no magnetic order in half, and typically differed by a factor of two in the rest."}, "notes": ["The remaining notes are on the crystal's structure and ground state.", "r²SCAN puts the magnetic metals Cr, Fe and Co too low in energy beside many of their compounds, so one that has been made can seem unstable, most of all where that element is among its competing phases.", "r²SCAN can give a metal moments that are too large, or that the real one lacks, and can choose the wrong order."], "caution": "Some of these results are doubtful; see the notes after them.", "values": {"log_moment_slope_with_log_volume": 0.74, "hydrostatic_bulk_modulus_GPa": 57.3}, "structure": {"cell": {"a": 3.968, "c": 12.801}, "sites": [["Ba", "2a", 0, 0, 0], ["Mn", "2c", 0, 0.5, 0.25], ["Fe", "2d", 0, 0.5, 0.75], ["P", "4e", 0, 0, 0.3499]], "relaxed_in": "r²SCAN", "starting_structure": "a calculated one from the Open Quantum Materials Database"}, "ground_state": {"method": "r²SCAN", "program": "dft", "energy_above_hull_meV_per_atom": 50, "magnetic_order": "ferrimagnetic"}, "notes_on_the_results": {"notes": ["With 2% less and more volume (steps of 0.02 in ln V), and the shape and atoms relaxed, in the same magnetic order, the pressure changes by +1.19 and −1.10 GPa, which is a bulk modulus of 57.3 GPa. Each 1% of volume changes a by 0.31% and c by 0.39%.", "The integral of the spin density's size, which is 1.40 μB per atom, changes by −1.53% when squeezed and by +1.45% when stretched, so d ln m/d ln V is 0.74. The net moment changes by −0.002 and +0.002 μB per formula unit.", "Its elastic constants didn't settle whether the structure is mechanically stable, and these results are for it with its symmetry kept."]}, "run_times": {"this_property": ["r²SCAN relaxation in a fixed cell, 5 runs (5 atoms, 972 k-points, spin-polarised): from 15 s (1 step) to 23 s (2 steps) on 16 vCPUs (AMD EPYC), summing to 95 s."]}}